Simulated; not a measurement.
{"formula": "Mn3FeSi4", "space_group": "R3", "property": "Bader charges", "method": {"name": "r²SCAN, with Bader's analysis of the density", "program": "our DFT code", "known_error": "In our tests on over 100 crystals, our DFT code's and VASP's mean charges of an element differed by 0.01 e in the median, and by about 0.3 e at most, in perchlorates, where our DFT code's match a calculation with all the electrons."}, "notes": ["A Bader charge is not an oxidation state: in a salt it's usually smaller, and in an alloy it also counts how the atoms share the space.", "Our own script averages the atoms' charges, and gives any maximum of the density on a bond between two like atoms of a non-metal or metalloid to those atoms.", "Electrons between the atoms, as in an electride, count as an atom's unless the density has a maximum there.", "The remaining notes are on the crystal's structure and ground state.", "r²SCAN puts the magnetic metals Cr, Fe and Co too low in energy beside many of their compounds, so one that has been made can seem unstable, most of all where that element is among its competing phases.", "r²SCAN can give a metal moments that are too large, or that the real one lacks, and can choose the wrong order."], "values": {"mean_charges_e": {"Mn": 0.18, "Fe": -0.18, "Si": -0.09}, "mean_basin_volumes_Å3": {"Mn": 10.6, "Fe": 11.2, "Si": 12.5}}, "structure": {"cell": {"a": 6.421, "c": 7.794}, "sites": [["Mn", "9b", 0.0199, 0.7624, 0], ["Fe", "3a", 0, 0, 0.5158], ["Si", "3a", 0, 0, 0.2274], ["Si", "9b", 0.106, 0.3984, 0.4295]], "relaxed_in": "r²SCAN", "starting_structure": "a calculated one from the Open Quantum Materials Database"}, "ground_state": {"method": "r²SCAN", "program": "our DFT code", "energy_above_hull_meV_per_atom": 21, "magnetic_order": "ferromagnetic"}, "run_times": {"this_property": ["Our DFT code, r²SCAN single point with Bader charges (8 atoms, 1,024 k-points, spin-polarised): 49 s on 16 vCPUs (Intel Xeon)."]}}